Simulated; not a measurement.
{"formula": "NbNiP8", "space_group": "P-31c", "property": "relaxed structure and formation energy", "method": {"name": "r²SCAN", "program": "dft", "known_error": "On compounds other than oxides and halides in our tests, it missed measured formation enthalpies by 0.06 eV per atom and volumes by 1.6% on average. Its competing phases and elements may have used any of our builds. Put on one zero, their energies agreed within 0.13 meV per atom in nine of ten, but about one magnetic run in fifty ended in another state."}, "notes": ["A learned potential took the relaxation's first steps, and DFT finished it. No distortion of lower symmetry was looked for, except any that an order of spins or orbitals brings, so the crystal may be unstable against one.", "The hull is built from a list of measured and predicted phases of these elements, in the same method. Most of those were relaxed by a learned potential and then loosely by DFT, which in a few left the potential's cell as it was.", "In our tests the cohesive energies of 22 transition metals missed by 0.4 eV per atom on average, and a compound carries its elements' errors in proportion.", "The states at the Fermi level are averaged over about 0.1 eV.", "A label such as P1 counts that element's sites, in the structure's order.", "The formation energy is relative to bcc Nb, ferromagnetic fcc Ni and black P (measured enthalpies usually start from red P or else from white P, which lies higher).", "Our list of phases has no other structure of this formula, so none was compared."], "caution": "Some of these results are doubtful; see the notes after them.", "values": {"formation_energy_eV_per_atom": -0.354, "energy_above_hull_meV_per_atom": 16, "cohesive_energy_eV_per_atom": 4.17, "band_gap_eV": 0.0, "states_at_fermi_level_per_eV_per_atom": 0.25, "unenhanced_sommerfeld_coefficient_mJ_per_K2_per_mol_of_atoms": 0.6, "density_g_per_cm3": 4.33, "volume_Å3_per_atom": 15.33, "magnetic_order": "ferromagnetic", "kind_of_order_is_decided_in_this_method": true, "net_moment_μB_per_formula_unit": 0.64, "dimensions_of_bonding": 3, "is_polar": false, "nearest_neighbours_Å": {"P–P": 2.23, "Ni–P": 2.31, "Nb–P": 2.59}, "neighbours": {"Nb": "8 P (2 at 2.59 and 6 at 2.61 Å) [NbP₈ cube]", "Ni": "6 P at 2.31 Å [NiP₆ octahedron]", "P1": "3 P at 2.25 Å and 1 Nb at 2.59 Å", "P2": "2 P at 2.23 and 2.25 Å, 1 Ni at 2.31 Å and 1 Nb at 2.61 Å"}, "lowest_mixture_of_other_formulas": [{"formula": "NiP3", "space_group": "Im-3", "share_of_atoms": 0.4, "formation_energy_eV_per_atom": -0.333, "structure_is_from": "the Materials Project"}, {"formula": "NbP2", "space_group": "C2/m", "share_of_atoms": 0.3, "formation_energy_eV_per_atom": -0.771, "structure_is_from": "the Materials Project"}, {"formula": "P", "space_group": "P2/c", "share_of_atoms": 0.3, "formation_energy_eV_per_atom": -0.02, "lies_below_the_elements_reference": true}], "energy_above_that_mixture_meV_per_atom": 16}, "structure": {"cell": {"a": 6.313, "c": 8.885}, "sites": [["Nb", "2c", "1/3", "2/3", 0.25], ["Ni", "2b", 0, 0, 0], ["P", "4f", "1/3", "2/3", 0.5411], ["P", "12i", 0.05, 0.3195, 0.6519]], "relaxed_in": "r²SCAN", "before_relaxation": {"source": "a guess, made by putting other elements into another crystal's structure, and relaxing or resizing it with learned potentials", "space_group": "P-31c", "cell": {"a": 6.315, "c": 8.857}, "sites": [["Nb", "2c", "1/3", "2/3", 0.25], ["Ni", "2b", 0, 0, 0], ["P", "4f", "1/3", "2/3", 0.5423], ["P", "12i", 0.0501, 0.3193, 0.6526]]}}, "notes_on_the_results": {"notes": ["Through its 8 P, Nb shares corners with 6 Ni. Through its 6 P, Ni shares corners with 6 Nb.", "The relaxed crystal is itself among the listed phases, one built by analogy with a form of WNiP₈.", "DFT often gives a metal weak moments that the real one lacks, so this one's may not be real.", "Its electrons could fill whole bands, but these overlap the next by at least 0.95 eV."]}, "run_times": {"relaxation_and_ground_state": ["The learned potential PET-OMat, first guess at the structure, which DFT may not use (20 atoms): 8 s on 4 vCPUs (AMD EPYC).", "r²SCAN single point, 2 runs (20 atoms): 6 s (144 k-points, light settings) and 13 s (48 k-points, spin-polarised) on 4 vCPUs (AMD EPYC).", "r²SCAN single point, 7 runs (spin-polarised): from 8 s (20 atoms, 144 k-points, light settings) to 1.7 min (40 atoms, 192 k-points) on 16 vCPUs (AMD EPYC), summing to 4.6 min.", "r²SCAN relaxation, 2 runs (spin-polarised): 25 s (20 atoms, 150 k-points, 6 steps) and 2.0 min (40 atoms, 72 k-points, 5 steps) on 16 vCPUs (AMD EPYC).", "r²SCAN single point (20 atoms, 144 k-points, spin-polarised, light settings): 63 s on 16 vCPUs (AMD EPYC).", "r²SCAN single point with band energies (20 atoms, 384 k-points, bands at 88 k-points, spin-polarised): 35 s on 16 vCPUs (AMD EPYC).", "Together these used 2.3 vCPU-hours."]}}